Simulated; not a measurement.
{"formula": "Ga2TeSe2", "space_group": "Cc", "property": "electric field gradients and quadrupole couplings", "method": {"name": "r²SCAN+rVV10", "program": "dft", "known_error": "In our tests on 74 crystals, 83 quadrupole couplings of various elements lay typically 10% from the measured ones, and within 25% four times in five, though small ones can be far off."}, "notes": ["The gradients are for atoms at rest. Vzz is the tensor's principal value of largest size. A coupling is the size of eQVzz/h, for the isotope's tabulated quadrupole moment Q (Stone, IAEA, INDC(NDS)-0833, 2021). A site's number counts its element's sites in the structure's order.", "Spin–orbit coupling is left out, which can move the gradients at and beside Te. In our tests it moved some heavy elements' by next to nothing, and Bi's in Bi₂Se₃ by over half.", "The remaining notes are on the crystal's structure and ground state.", "Without spin–orbit coupling, a narrow gap in r²SCAN+rVV10 of a compound of Sb, Te, Hg or Tl can be too wide as well as too narrow."], "caution": "The crystal's structure or ground state is in some doubt; see the notes after the results.", "values": {"sites": {"Ga1": {"Vzz_1e21_V_per_m2": -4.75, "asymmetry": 0.26, "Vzz_axis": "towards a neighbouring Te", "isotope": "69Ga", "quadrupole_coupling_size_MHz": 19.6, "highest_NQR_line_MHz": 9.94}, "Ga2": {"Vzz_1e21_V_per_m2": -4.33, "asymmetry": 0.53, "Vzz_axis": "towards a neighbouring Te", "isotope": "69Ga", "quadrupole_coupling_size_MHz": 17.9, "highest_NQR_line_MHz": 9.35}, "Te": {"Vzz_1e21_V_per_m2": -52.1, "asymmetry": 0.41}, "Se1": {"Vzz_1e21_V_per_m2": -20.2, "asymmetry": 0.14}, "Se2": {"Vzz_1e21_V_per_m2": -18.9, "asymmetry": 0.28}}}, "structure": {"cell": {"a": 11.94, "b": 6.953, "c": 7.404, "beta": 119.95}, "sites": [["Ga", "4a", 0, 0.0702, 0], ["Ga", "4a", 0.1651, 0.4156, 0.4863], ["Te", "4a", 0.22, 0.0908, 0.6638], ["Se", "4a", 0.0307, 0.415, 0.1045], ["Se", "4a", 0.3675, 0.4009, 0.1174]], "relaxed_in": "r²SCAN+rVV10", "starting_structure": "a calculated one from the Open Quantum Materials Database"}, "ground_state": {"method": "r²SCAN+rVV10", "program": "dft", "energy_above_hull_meV_per_atom": 40, "magnetic_order": "none"}, "notes_on_the_results": {"notes": ["By Löwdin's projections, Ga1's p orbital along the axis of Vzz holds 0.64 electrons, and the two across it 0.56 each on average; Ga2's p orbital along the axis of Vzz holds 0.63 electrons, and the two across it 0.57 each on average. These counts move charge from anions to cations, so they compare only between sites with like neighbours, and to about 0.03 electron. In our tests an imbalance of under 0.2 electron followed the gradient poorly.", "The remaining notes are on the crystal's structure and ground state.", "The crystal lies 40 meV per atom above another structure of this formula, one from the Materials Project in space group I4_1md."]}, "run_times": {"this_property": ["r²SCAN+rVV10 single point with electric field gradients (10 atoms, 144 k-points): 16 s on 16 vCPUs (AMD EPYC).", "r²SCAN+rVV10 single point (10 atoms, 144 k-points): 23 s on 16 vCPUs (Intel Xeon).", "Together these used 10 vCPU-minutes."]}}